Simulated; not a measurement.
{"formula": "EuRu4Sb12", "space_group": "Im-3", "property": "a calculation that gave no result", "of": "relaxed structure and ground state", "method": {"name": "optB88-vdW", "program": "VASP 6.6.1", "in_general": "The crystal is relaxed with density functional theory in VASP, a plane-wave PAW code, using optB88-vdW, a nonlocal van der Waals functional, with spin. DFT starts from a learned potential's guess (PET-MAD or PET-OMat) where that lies near the starting structure, and from the starting structure too where the guess goes far. A few collinear magnetic orders are tried wherever a moment survives, and the relaxation keeps the starting symmetry unless such an order lowers it. All this is at 0 K, for perfectly ordered crystals, without zero-point energy, spin–orbit coupling or a Hubbard U. VASP gives the energies, forces and stresses, and our own optimiser moves the atoms and the cell, with the stress corrected for the finite cutoff."}, "notes": ["Its times may leave out other runs that it had begun."], "structure": {"relaxed_in": null, "starting_structure": "a calculated one from the Materials Project", "before_relaxation": {"space_group": "Im-3", "cell": {"a": 9.341}, "sites": [["Eu", "2a", 0, 0, 0], ["Ru", "8c", 0.25, 0.25, 0.25], ["Sb", "24g", 0, 0.1584, 0.3419]]}}, "notes_on_the_results": {"notes": ["The electrons did not reach self-consistency."]}, "run_times": {"this_calculation": ["VASP, optB88-vdW single point, 7 runs (spin-polarised): from 4.0 min (17 atoms, 3×3×3 k-mesh, light settings) to 70 min (34 atoms, 32 k-points, light settings) on 32 vCPUs, summing to 3.3 h.", "The learned potential PET-OMat, finite-difference Hessian to precondition DFT's relaxation (17 atoms): 10 s on 4 vCPUs (AMD EPYC).", "VASP, optB88-vdW relaxation (17 atoms, 4×4×4 k-mesh, spin-polarised, 3 steps): 12 min on 32 vCPUs (Intel Xeon).", "VASP, optB88-vdW single point with band energies, with its SCF unconverged, 2 runs (17 atoms, 108 k-points, spin-polarised): 30 to 71 min each on 32 vCPUs (AMD EPYC).", "VASP, check of an input that wasn't run, unfinished: 1 s on 32 vCPUs (AMD EPYC).", "Together these used 166 vCPU-hours."]}}